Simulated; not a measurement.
{"formula": "Sr2ZnSb2", "space_group": "Ibam", "property": "spin–orbit splittings at the band edges", "method": {"name": "r²SCAN with spin–orbit coupling", "program": "dft", "known_error": "In our tests on 11 semiconductors with no atom heavier than tellurium, r²SCAN's split-off energies were typically 5% under the measured ones (in Carrier and Wei, arXiv:cond-mat/0403409), while its gaps are usually too narrow, and its spin splittings have had only one test against measurement (Sakano et al., arXiv:1205.3005)."}, "notes": ["The bands, and so the gap, were made self-consistent with spin–orbit coupling, with no atom moved.", "The remaining notes are on the crystal's structure and ground state.", "With spin–orbit coupling a gap in r²SCAN+rVV10 is usually too narrow, so it needn't be nearer the real one than the gap without."], "caution": "The crystal's structure or ground state is in some doubt; see the notes after the results.", "structure": {"cell": {"a": 6.893, "b": 13.542, "c": 6.742}, "sites": [["Sr", "8j", 0.2038, 0.3632, 0], ["Zn", "4a", 0, 0, 0.25], ["Sb", "8j", 0.2153, 0.1156, 0]], "relaxed_in": "r²SCAN+rVV10", "starting_structure": "a guess, made by putting other elements into another crystal's structure, and relaxing or resizing it with learned potentials"}, "values": {"r²SCAN_gap_without_the_coupling_eV": 0.21, "r²SCAN_gap_with_the_coupling_eV": 0.0}, "ground_state": {"method": "r²SCAN+rVV10", "program": "dft", "energy_above_hull_meV_per_atom": 0, "magnetic_order": "none"}, "notes_on_the_results": {"notes": ["With the coupling any gap is under 0.05 eV in this functional, so there are no band edges to tell of.", "HSE06 with the coupling keeps a gap, of 0.20 eV.", "The remaining notes are on the crystal's structure and ground state.", "In r²SCAN+rVV10, a gap as narrow as this crystal's is often half the real one, or less."]}, "run_times": {"this_property": ["r²SCAN single point, 2 runs (10 atoms): 7 s (32 k-points) and 13 s (128 k-points) on 4 vCPUs (AMD EPYC).", "r²SCAN single point with band energies (10 atoms, 75 k-points, bands at 90 k-points): 13 s on 16 vCPUs (AMD EPYC).", "r²SCAN single point with band energies (10 atoms, 75 k-points, bands at 8 k-points): 11 s on 4 vCPUs (AMD EPYC).", "r²SCAN+SOC single point with band energies (10 atoms, 48 k-points, with a search for the band edges over many further k-points): 24 s on 16 vCPUs (AMD EPYC).", "Together these used 12 vCPU-minutes."]}}